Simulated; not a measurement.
{"material": "amorphous In₆₆Zn₃₄ oxide", "nominal_atomic_percent": {"In": 28.33, "O": 57.08, "Zn": 14.59}, "how_its_cells_were_made": "The learned potential PET-MAD-S 1.6 cooled 6 melts of about 99 atoms (starting temperature 3200 to 3600 K) at 70 to 230 K/ps, with its pressure corrected to DFT's, to 45% of their starting temperature, and then to 300 K in a few ps. VASP, in r²SCAN+rVV10 without spin, then relaxed each glass's atoms and volume at 0 K. Springs kept the hot anions from pairing. So fast a quench leaves more disorder than a real glass has, and the composition may really crystallise or unmix.", "cell": "Number 3 of 6. One cell's values scatter about the glass's.", "atoms_in_the_cell": {"In": 28, "O": 56, "Zn": 14}, "structure": {"method": "A learned potential's quench, last relaxed in r²SCAN+rVV10 by our DFT code.", "cubic_cell_side_angstrom": 10.869, "positions_angstrom": {"In": [[8.25, 8.06, 8.25], [0.1, 8.28, 5.36], [8.87, 4.71, 2.7], [3.5, 7.97, 4.28], [5.32, 8.25, 9.28], [4.32, 3.49, 4.29], [8.41, 7.06, 0.52], [9.81, 2.61, 5.71], [1.61, 5.33, 5.6], [1.48, 2.39, 10.38], [2.85, 5.16, 1.9], [5.27, 5.74, 6.71], [6.21, 9.18, 5.76], [9.53, 10.37, 10.55], [0.21, 10.86, 7.76], [8.62, 9.55, 3.53], [0.56, 7.65, 1.61], [7.88, 4.78, 8.42], [6.76, 1.38, 4.34], [2.98, 5.73, 9.45], [4.66, 3.07, 9.61], [9.62, 1.53, 2.47], [3.76, 8.62, 1.0], [6.29, 6.7, 3.15], [7.67, 0.4, 7.99], [8.82, 6.24, 5.73], [0.19, 7.22, 9.0], [2.72, 0.04, 5.73]], "O": [[0.77, 1.21, 2.41], [4.45, 7.06, 10.76], [9.21, 4.35, 6.91], [1.32, 6.4, 10.66], [5.94, 2.81, 0.4], [2.34, 7.05, 2.57], [2.08, 7.45, 5.67], [2.74, 3.56, 8.84], [3.66, 4.66, 6.05], [8.81, 0.92, 4.28], [8.87, 3.08, 1.35], [7.23, 5.57, 1.42], [3.66, 1.89, 5.65], [6.61, 0.47, 6.24], [10.11, 3.32, 3.78], [4.13, 6.93, 8.05], [5.36, 1.42, 8.49], [10.04, 6.0, 1.55], [6.19, 3.15, 5.33], [4.84, 8.2, 2.73], [7.24, 6.42, 7.22], [2.96, 10.07, 3.75], [10.15, 8.36, 10.84], [0.69, 10.24, 5.78], [6.54, 9.2, 7.84], [5.41, 7.2, 5.13], [7.71, 5.51, 4.17], [5.9, 4.33, 8.38], [5.01, 1.71, 3.08], [10.69, 6.22, 4.77], [8.35, 8.46, 5.3], [9.51, 1.37, 7.27], [1.82, 9.35, 1.07], [9.98, 7.46, 7.18], [1.3, 8.93, 8.42], [7.24, 8.46, 10.29], [5.15, 10.36, 1.13], [7.68, 8.15, 2.23], [8.97, 6.21, 9.49], [10.67, 3.53, 9.71], [0.47, 0.48, 9.98], [9.29, 9.86, 8.48], [7.95, 0.79, 9.97], [1.35, 5.79, 7.92], [10.73, 8.96, 3.26], [3.9, 4.57, 0.15], [4.05, 9.36, 6.19], [3.71, 9.52, 9.66], [3.35, 1.5, 10.63], [2.33, 4.2, 3.78], [1.36, 3.75, 1.19], [4.82, 5.03, 2.85], [6.49, 10.18, 3.87], [2.23, 0.82, 7.72], [0.87, 3.4, 6.31], [8.67, 10.68, 1.61]], "Zn": [[5.39, 2.04, 6.71], [1.3, 10.31, 2.77], [1.11, 2.99, 3.02], [7.71, 2.28, 0.14], [3.79, 0.4, 8.92], [2.59, 2.79, 7.05], [2.83, 8.27, 7.37], [1.79, 9.87, 10.08], [5.64, 4.64, 1.06], [4.72, 1.42, 1.15], [0.16, 4.21, 7.98], [4.75, 10.45, 3.08], [0.0, 4.84, 0.21], [6.89, 9.61, 1.11]]}}, "density": {"method": "The volume that VASP's r²SCAN+rVV10 gave after the learned potential's quench.", "known_error": "It was 4% from the measured density (root mean square) in 45 oxide glasses and dense films.", "g_per_cm3": 6.5}, "thermal_conductivity": {"method": "Calculated by the harmonic theory of Allen and Feldman, in r²SCAN+rVV10 without spin, by our plane-wave PAW DFT code. That relaxed the cell's atoms again at its volume, to 0.003 eV/Å, and found its force constants by perturbation theory, at 500 eV and Γ. They were interpolated to 4×4×4 wavevectors, with the long-ranged forces of the Born charges. A mode's diffusivity sums its couplings to the others by the heat flux, and we gave that sum's delta function a Gaussian's standard deviation of 1 meV, which is four spacings of the lower half of the modes. The modes have Bose–Einstein statistics, and the structure is frozen at every temperature. Anharmonicity, the long free paths of sound waves, any electrons' heat and a film's interfaces are left out.", "known_error": "It usually reads low, and it failed its check on films. For about 55 bulk oxide glasses at room temperature, it gave a median 0.8 of the measured value, and 0.65 to 1.1 for eight in ten. About a quarter of those were measured as diffusivities, which we multiplied by our own heat capacities. For 19 oxide and nitride films the median was 0.8 too, but that range was 0.5 to 1.6, and it predicted the changes between one laboratory's films no better than assuming none. In–Zn and In–Ga–Zn oxides read 0.45 to 0.75, and no oxide of Hf or Zr could be checked. Other temperatures are nearly unchecked, and the cold values can be much lower still, as Si₃N₄'s was at 100 K.", "at_300_k_w_per_m_k": 0.757, "along_x_y_and_z_at_300_k_w_per_m_k": [0.768, 0.731, 0.773], "by_temperature_w_per_m_k": {"100 K": 0.435, "150 K": 0.566, "200 K": 0.655, "250 K": 0.716, "300 K": 0.757, "400 K": 0.806, "500 K": 0.831, "600 K": 0.847}}, "dielectric_response": {"method": "Perturbation theory in r²SCAN+rVV10 by our DFT code, on a shifted 2×2×2 mesh, with the ions' part from the harmonic modes at Γ. One soft mode can dominate that part in a cell.", "known_error": "These weren't themselves checked against measurements. In 356 oxide cells both constants were a median 2% above those of a method in VASP, whose static constant erred by about 25% against measured oxides. That one was 1.6 to 1.8 times too high for five of nine films with much La or Zr, and only 0.4 to 0.6 of the four highest measured constants, those of Nb₂O₅, SrTa₂O₆, LaLuO₃ and a bismuth borate.", "electronic_dielectric_constant": 4.55, "static_dielectric_constant": 14.5, "mean_born_charges_e": {"In": 3.22, "O": -2.13, "Zn": 2.08}}, "notes_on_the_results": {"remarks": ["1 of the 6 melts showed Bragg peaks at first, and ended amorphous only when cooled again, faster."]}, "run_times": ["r²SCAN+rVV10 relaxation, perturbation theory with a field and Allen–Feldman sums in our DFT code (98 atoms): 784 s on 16 vCPUs (Intel Xeon)."]}